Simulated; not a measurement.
{"formula": "SrEuGeSe4", "space_group": "Ama2", "property": "magnetic ground state among collinear orders", "method": {"name": "r²SCAN+rVV10", "program": "dft", "known_error": "On compounds whose moments are Eu's in our tests, it told rightly whether a magnet has a net moment or is an antiferromagnet in 40 of 65, gave a net moment to 25 of the 51 antiferromagnets, and gave moments to all 6 that have no magnetic order. Its competing phases and elements may have used any of our builds. Put on one zero, their energies agreed within 0.13 meV per atom in nine of ten, but about one magnetic run in fifty ended in another state."}, "notes": ["The moments are spins alone, and a site's is that within a sphere whose radius is about 0.4 of its atom's shortest bond.", "r²SCAN can make the volume of a compound of divalent Eu 5% too small.", "r²SCAN puts europium's filled 4f states too high, so the real gap may be much wider than r²SCAN's."], "caution": "Some of these results are doubtful; see the notes after them.", "structure": {"cell": {"a": 10.241, "b": 10.491, "c": 7.345}, "sites": [["Sr", "4a", 0, 0, 0], ["Eu", "4b", 0.25, 0.1967, 0.4468], ["Ge", "4b", 0.25, 0.2758, 0.9661], ["Se", "4b", 0.25, 0.0772, 0.8086], ["Se", "4b", 0.25, 0.4359, 0.7387], ["Se", "8c", 0.0595, 0.2823, 0.1486]], "relaxed_in": "r²SCAN+rVV10", "starting_structure": "a calculated one, made by putting other elements into a structure from the Materials Project or the Crystallography Open Database and relaxing it with the learned potential PET-OMat"}, "values": {"magnetic_order": "antiferromagnetic", "kind_of_order_is_decided_in_this_method": false, "net_moment_μB_per_formula_unit": 0.0, "site_moments_μB": {"Eu": [6.85, -6.85]}, "list_of_orders": [{"order": "the ground state's order (spins opposed in all of the bridged Eu–Eu pairs at 6.40 Å, all of the other Eu–Eu pairs at 6.40 Å and none of the Eu–Eu pairs at 6.58 Å)", "energy_meV_per_magnetic_atom": -0.7}, {"order": "spins opposed in 2/3 of the bridged Eu–Eu pairs at 6.40 Å, none of the other Eu–Eu pairs at 6.40 Å and half of the Eu–Eu pairs at 6.58 Å", "energy_meV_per_magnetic_atom": -0.5}, {"order": "spins opposed in 2/3 of the bridged Eu–Eu pairs at 6.40 Å, all of the other Eu–Eu pairs at 6.40 Å and half of the Eu–Eu pairs at 6.58 Å", "energy_meV_per_magnetic_atom": -0.5}, {"order": "parallel spins", "energy_meV_per_magnetic_atom": 0}]}, "ground_state": {"method": "r²SCAN+rVV10", "program": "dft", "energy_above_hull_meV_per_atom": 19}, "notes_on_the_results": {"notes": ["By their coarse meshes of k-points, the list's energies can be several meV off.", "The lowest orders that were compared lie within 1 meV per magnetic atom of each other, so in this method the crystal would order only below about 10 K, if at all, unless other pairs of spins couple more strongly.", "The magnetic order is undecided, since the lowest states are too close to rank with confidence. One of them has a net moment of 7.0 μB per formula unit, and the values are for another. Spins are opposed in all of the Eu–Eu pairs at 6.40 Å and in none at 6.58 Å. The spins form alternating (001) layers, 3.7 Å apart. The pairs that Se bridges at over 140° are Eu–Se–Eu at 6.40 Å (154 to 169°), all opposed. With its spins parallel, the net moment is 7.00 μB per formula unit, which counts the spin outside the spheres too.", "This is the lowest state found from nine collinear starts. The list's distances and energies, per Eu, are from rougher runs with fewer k-points, on the structure relaxed from parallel spins. With the full k-points, and relaxed only where that promised a gain, this state lies 0.6 meV per Eu below parallel spins. Relaxing this order promised next to no gain, so its structure is the one to which the parallel start relaxed. The list leaves out further states, from −0.3 up."]}}